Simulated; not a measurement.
{"reaction": "Ag(hfac)(NMe3) → Ag(hfac) + NMe3", "what": "Loss of NMe3 from (hexafluoroacetylacetonato)(trimethylamine)silver as a neutral molecule, in the gas", "ligands": {"hfac": "hexafluoroacetylacetonato", "NMe3": "trimethylamine"}, "about": "Each species is calculated as one uncharged molecule in vacuum, in its lowest form found, whatever its form in a real solid, liquid or vapour. Molecules are chosen to fill series, and some have never been made.", "series": ["Loss of L from Ag(hfac)L as a neutral molecule, in the gas"], "method": {"program": "The DFT code, in Gaussian basis sets, with all electrons and scalar relativity (X2C).", "structures": "Shapes, conformers and spins were searched with the learned potential OrbMol-v2. The lowest few of each spin were then relaxed in PBE0-D3(BJ), which also gave the harmonic vibrations. That used x2c-TZVPPall on C and H, and the energies' basis on other atoms.", "energies": "Single points on those structures, each with a search for lower electronic states, in x2c-TZVPPall (quadruple zeta from K on) with added diffuse functions, and with no counterpoise correction. Open shells are unrestricted, and so is a singlet where that lowers it. Each species has the spin that is lowest in ωB97M-V, which is the main method. ωB97M(2) is a double hybrid. Its second-order term can fail badly for a partly filled d shell, above all in the first row.", "CCSD(T)": "On restricted Hartree–Fock orbitals, in x2c-TZVPPall, plus MP2's change on going to x2c-QZVPPall with added diffuse functions. Hf to Hg instead have cc-pwCVTZ-PP and cc-pwCVQZ-PP, with core potentials. The valence is correlated, with any shells just under it, and the rest is frozen. It isn't extrapolated to a complete basis.", "thermal_terms": "An ideal gas at 1 bar, of rigid rotors with PBE0-D3(BJ)'s unscaled harmonic vibrations. The entropy of modes under about 100 cm⁻¹ is damped by Grimme's formula. Only one conformer counts, so entropies and free energies of floppy molecules are rough. All the methods share these terms, and the spin–orbit shift.", "charges_and_bond_orders": "Intrinsic charges and spin populations come from the DFT code's own form of intrinsic atomic orbitals, and bond orders are Wiberg–Mayer indices in similar orbitals.", "spin_orbit_coupling": "Its shift is that of self-consistent two-component PBE0, in a triple-zeta basis with spin–orbit core potentials on heavy atoms. A light degenerate radical has its first-order lowering instead, and a free F, Cl or Br atom has its hydride's shift plus that lowering (an atom's from the DFT code's built-in PBE atom)."}, "check_against_measurements": "This reaction counts as unchecked, as the check had too few cases like it. On 25 measured binding enthalpies of neutral ligands (mostly CO on transition metals, and amines and ethers on group 13), ωB97M-V is off by a mean of 13 kJ/mol (12%), and misses the marks that were set beforehand.", "check_of_the_search": "Of 139 random reactions that were searched again, with 2.5 times the effort and other random starts, 0 of 263 species and 2 of 32 saddles came out over 4 kJ/mol lower. The largest fall in a barrier was 41 kJ/mol (13%). The reaction enthalpies moved by a mean of 0.1 kJ/mol (0.04%). That leaves out 1 whose repeat hadn't ended.", "products_less_reactants": {"enthalpy_at_298_K_kJ_per_mol": {"ωB97M-V": 107.9, "PBE0-D3(BJ)": 111.5, "r²SCAN-D4": 124.9, "ωB97M(2)": 120.0, "CCSD(T)": 124.4}, "agreement": "The 5 values agree on its sign. They span 17 kJ/mol, or 16% of ωB97M-V's.", "its_parts_kJ_per_mol": {"ωB97M-V electronic energy": 116.0, "spin–orbit shift": 0.5, "PBE0-D3(BJ) zero-point energy": -7.0, "heating to 298 K": -1.5}, "PBE0-D3(BJ)_entropy_at_298_K_J_per_mol_K": 157, "ωB97M-V_Gibbs_energy_at_1_bar_kJ_per_mol": {"298 K": 61, "500 K": 27, "700 K": -7}, "D3(BJ)_dispersion's_part_of_PBE0's_value_kJ_per_mol": 15.6}, "the_broken_bond_in_PBE0-D3(BJ)": {"ligand": "NMe3", "distances_Å": {"Ag–N": 2.195}, "bond_order": 0.29, "relaxed_force_constant_N_per_m": 100, "ligand's_intrinsic_charge_e": 0.16, "ligand's_Bader_charge_e": 0.18, "electronic_energy_to_part_the_unrelaxed_fragments_kJ_per_mol": 133, "their_relaxation_afterwards_kJ_per_mol": {"the rest": -10, "the ligand": -3}}, "ceilings_on_the_rate": {"method": "A rough ceiling, as no path was searched: the equilibrium constant, times the rate at which the two products would rejoin if every collision of hard spheres 5 Å across did so, and at most kT/h. A barrier to rejoining, a change of spin or the need to line up makes the real rate lower, perhaps by powers of ten. It's the forward rate alone, in the high-pressure limit, so a small molecule at a reactor's pressure can be far slower, and a surface far faster. The rates aren't checked against measurements, and an error of 10 kJ/mol changes one 8-fold at 300 °C. The methods share their entropies, whose error can be tenfold too, and isn't in the spread.", "200 °C": {"log10_of_the_rate_per_s": {"ωB97M-V": 6.3, "PBE0-D3(BJ)": 5.9, "r²SCAN-D4": 4.4, "ωB97M(2)": 4.9, "CCSD(T)": 4.5}, "spread_across_methods_in_powers_of_ten": 1.9, "in_ωB97M-V": {"set_by": "the products' parting", "ΔH_kJ_per_mol": 105, "log10_of_the_prefactor_of_exp(−ΔH/RT)_per_s": 17.9}}, "300 °C": {"log10_of_the_rate_per_s": {"ωB97M-V": 8.4, "PBE0-D3(BJ)": 8.1, "r²SCAN-D4": 6.8, "ωB97M(2)": 7.3, "CCSD(T)": 6.9}, "spread_across_methods_in_powers_of_ten": 1.5, "in_ωB97M-V": {"set_by": "the products' parting", "ΔH_kJ_per_mol": 104, "log10_of_the_prefactor_of_exp(−ΔH/RT)_per_s": 17.9}}, "400 °C": {"log10_of_the_rate_per_s": {"ωB97M-V": 9.9, "PBE0-D3(BJ)": 9.6, "r²SCAN-D4": 8.6, "ωB97M(2)": 8.9, "CCSD(T)": 8.6}, "spread_across_methods_in_powers_of_ten": 1.3, "in_ωB97M-V": {"set_by": "the products' parting", "ΔH_kJ_per_mol": 102, "log10_of_the_prefactor_of_exp(−ΔH/RT)_per_s": 17.8}}}, "species": [{"species": "Ag(hfac)(NMe3)", "name": "(hexafluoroacetylacetonato)(trimethylamine)silver", "formula": "C8H10AgF6NO2", "spin": "singlet", "starts_relaxed": {"by the learned potential": 48, "by DFT, until clearly higher": 3}, "in_PBE0-D3(BJ)": {"bonds_to_the_centre": [{"ligand": "hfac", "count": 1, "binds": "by 2 of its 2 possible donor atoms", "distances_Å": {"Ag–O": [2.121, 2.416]}, "sum_of_those_bonds'_orders": 0.35, "ligand's_intrinsic_charge_e": -0.81}, {"ligand": "NMe3", "count": 1, "distances_Å": {"Ag–N": 2.195}, "bond_order": 0.29, "relaxed_force_constant_N_per_m": 100, "ligand's_intrinsic_charge_e": 0.16}], "angles_degrees": {"N–Ag–O": [98, 177], "O–Ag–O": [85]}, "centre's_charge_e": {"intrinsic": 0.65, "Bader": 0.63}, "dipole_moment_D": 8.33, "highest_filled_level_eV": -6.7, "orbital_gap_eV": 4.94, "zero_point_energy_kJ_per_mol": 497.4, "entropy_at_298_K_J_per_mol_K": 620, "strongest_harmonic_infrared_bands_[cm⁻¹,km/mol]": [[1182, 491], [1228, 450], [1283, 343], [1590, 485], [1725, 494]], "atoms_Å": "Ag 0.000 0.000 0.000; F 3.445 -3.371 1.586; C 3.909 -2.131 1.397; F 5.120 -2.236 0.845; F 4.063 -1.569 2.600; C 2.900 -1.313 0.557; O 1.784 -1.222 1.079; C 3.368 -0.790 -0.662; C 2.624 -0.032 -1.557; C 3.338 0.441 -2.840; F 4.612 0.048 -2.924; F 3.326 1.776 -2.907; F 2.703 -0.026 -3.919; O 1.435 0.358 -1.520; H 4.392 -0.995 -0.926; C -1.032 0.226 2.775; N -1.554 -0.319 1.517; C -2.843 0.296 1.207; C -1.714 -1.770 1.656; H -1.723 0.011 3.602; H -0.914 1.305 2.688; H -0.063 -0.222 2.991; H -3.229 -0.107 0.272; H -3.570 0.096 2.006; H -2.724 1.373 1.103; H -2.106 -2.187 0.729; H -0.747 -2.224 1.868; H -2.411 -2.003 2.472"}}, {"species": "Ag(hfac)", "name": "(hexafluoroacetylacetonato)silver", "formula": "C5HAgF6O2", "spin": "singlet", "spins_tried": ["singlet", "triplet"], "starts_relaxed": {"by the learned potential": 30, "by DFT, until clearly higher": 5}, "in_PBE0-D3(BJ)": {"bonds_to_the_centre": [{"ligand": "hfac", "count": 1, "binds": "by 2 of its 2 possible donor atoms", "distances_Å": {"Ag–O": [2.201, 2.201]}, "sum_of_those_bonds'_orders": 0.43, "ligand's_intrinsic_charge_e": -0.78}], "angles_degrees": {"O–Ag–O": [90]}, "centre's_charge_e": {"intrinsic": 0.79, "Bader": 0.75}, "dipole_moment_D": 4.75, "highest_filled_level_eV": -7.44, "orbital_gap_eV": 4.45, "zero_point_energy_kJ_per_mol": 174.4, "entropy_at_298_K_J_per_mol_K": 490, "strongest_harmonic_infrared_bands_[cm⁻¹,km/mol]": [[1191, 674], [1233, 418], [1286, 344], [1548, 425], [1709, 413]], "atoms_Å": "Ag 0.000 0.000 0.000; F 0.811 1.097 5.278; C 1.409 0.657 4.170; F 1.887 -0.562 4.426; F 2.444 1.461 3.922; C 0.475 0.608 2.939; O 1.060 0.189 1.920; C -0.845 1.024 3.128; C -1.854 1.063 2.161; C -3.243 1.563 2.616; F -4.158 0.613 2.410; F -3.295 1.901 3.906; F -3.596 2.635 1.904; O -1.836 0.755 0.952; H -1.114 1.347 4.119"}}, {"species": "NMe3", "name": "trimethylamine", "formula": "C3H9N", "smiles": "CN(C)C", "spin": "singlet"}], "run_times": ["search over shapes, conformers and spins, with the learned potential OrbMol-v2, 3 runs (13 to 28 atoms): 18 to 158 s each on 4 vCPUs (AMD EPYC, Intel Xeon).", "PBE0-D3(BJ) relaxations and vibrations, in the DFT code (28 atoms): 867 s on 16 vCPUs (AMD EPYC).", "single points in four functionals, with PBE0's charges and bond orders, in the DFT code (28 atoms): 278 s on 16 vCPUs (AMD EPYC).", "PBE0-D3(BJ) relaxations and vibrations, in the DFT code (15 atoms): 1,056 s on 8 vCPUs (AMD EPYC).", "single points in four functionals, with PBE0's charges and bond orders, in the DFT code (15 atoms): 303 s on 8 vCPUs (AMD EPYC).", "PBE0-D3(BJ) relaxations and vibrations, in the DFT code (13 atoms): 19 s on 4 vCPUs (AMD EPYC).", "single points in four functionals, with PBE0's charges and bond orders, in the DFT code (13 atoms): 40 s on 4 vCPUs (AMD EPYC).", "PBE0 single points without and with spin–orbit coupling, in the DFT code (28 atoms): 44 s on 16 vCPUs (AMD EPYC).", "CCSD(T) in a triple-zeta basis, and MP2 in a quadruple-zeta one, in the DFT code, 2 runs (15 to 28 atoms): 37 to 84 s each on one H200.", "PBE0 single points without and with spin–orbit coupling, in the DFT code (15 atoms): 24 s on 8 vCPUs (AMD EPYC).", "PBE0 single points without and with spin–orbit coupling, in the DFT code (13 atoms): 5 s on 4 vCPUs (AMD EPYC).", "CCSD(T) in a triple-zeta basis, and MP2 in a quadruple-zeta one, in the DFT code (13 atoms): 22 s on 8 vCPUs (AMD EPYC).", "PBE0-D3(BJ) single points of the two unrelaxed fragments, in the DFT code (15 atoms): 36 s on 8 vCPUs (AMD EPYC)."]}